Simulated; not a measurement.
{"formula": "CoSbF5", "space_group": "C2/c", "property": "electric field gradients and quadrupole couplings", "method": {"name": "r²SCAN+U (U = 2.3 eV on Co)", "program": "dft", "known_error": "In our tests on 74 crystals, none a known magnet or with a U, 83 quadrupole couplings lay typically 10% from the measured ones, but small ones can be far off, and in four salts with nearly degenerate d orbitals Fe's Mössbauer splittings were mostly 1.6 to 3 times too large."}, "notes": ["The gradients are for atoms at rest. Vzz is the tensor's principal value of largest size. A coupling is the size of eQVzz/h, for the isotope's tabulated quadrupole moment Q (Stone, IAEA, INDC(NDS)-0833, 2021). A site's number counts its element's sites in the structure's order.", "Spin–orbit coupling is left out, which can move the gradients at and beside Sb. In our tests it moved some heavy elements' by next to nothing, and Bi's in Bi₂Se₃ by over half.", "The gradients are those of the magnetic state, whose order, uneven filling of the orbitals or slight distortion can give a site a gradient or an asymmetry that the structure's symmetry forbids. Where it makes a site's atoms differ, the largest is given. An NQR line leaves out the hyperfine field of that order, which would split it.", "The remaining notes are on the crystal's structure and ground state.", "In our tests on five chlorides and bromides, the gap in r²SCAN with a U was up to 1.5 eV too narrow. We have tested no fluoride, whose gap may be several eV too narrow.", "r²SCAN+U can choose the wrong magnetic order, or give one to a crystal that really has none."], "caution": "Some of these results are doubtful; see the notes after them.", "structure": {"cell": {"a": 6.971, "b": 7.317, "c": 7.425, "beta": 98.25}, "sites": [["Co", "4a", 0, 0, 0], ["Sb", "4e", 0, 0.455, 0.25], ["F", "4e", 0, 0.9097, 0.25], ["F", "8f", 0.1166, 0.25, 0.1313], ["F", "8f", 0.2137, 0.4264, 0.4847]], "relaxed_in": "r²SCAN+U (U = 2.3 eV on Co)", "starting_structure": "a calculated one from the Alexandria database"}, "values": {"sites": {"Co": {"Vzz_1e21_V_per_m2": 8.13, "asymmetry": 0.79, "isotope": "59Co", "quadrupole_coupling_size_MHz": 82.5, "highest_NQR_line_MHz": 16.5}, "Sb": {"Vzz_1e21_V_per_m2": -31.4, "asymmetry": 0.38, "Vzz_axis": "along b", "isotope": "121Sb", "quadrupole_coupling_size_MHz": 412, "highest_NQR_line_MHz": 120}, "F1": {"Vzz_1e21_V_per_m2": 9.73, "asymmetry": 0.29}, "F2": {"Vzz_1e21_V_per_m2": 13.3, "asymmetry": 0.22}, "F3": {"Vzz_1e21_V_per_m2": 7.84, "asymmetry": 0.98}}}, "ground_state": {"method": "r²SCAN+U", "program": "dft", "energy_above_hull_meV_per_atom": 68, "magnetic_order": "antiferromagnetic"}, "notes_on_the_results": {"notes": ["By Löwdin's projections, Sb's p orbital along the axis of Vzz holds 0.61 electrons, and the two across it 0.42 each on average. These counts move charge from anions to cations, so they compare only between sites with like neighbours, and to about 0.03 electron. In our tests an imbalance of under 0.2 electron followed the gradient poorly.", "Where the asymmetry is near 1, Vzz's sign and axis say little.", "The remaining notes are on the crystal's structure and ground state.", "The electrons with a U may settle in several states, and this is the lowest that a search found in this cell."]}, "run_times": {"this_property": ["r²SCAN+U single point with electric field gradients (14 atoms, 225 k-points, spin-polarised): 46 s on 16 vCPUs (AMD EPYC).", "r²SCAN+U single point (14 atoms, 225 k-points, spin-polarised): 61 s on 16 vCPUs (AMD EPYC).", "Together these used 29 vCPU-minutes."]}}